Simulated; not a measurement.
{"formula": "Na3Ba2SrAs2P", "space_group": "Amm2", "property": "spin–orbit splittings at the band edges", "method": {"name": "r²SCAN with spin–orbit coupling", "program": "dft", "known_error": "In our tests on 11 semiconductors with no atom heavier than tellurium, r²SCAN's split-off energies were typically 5% under the measured ones (in Carrier and Wei, arXiv:cond-mat/0403409), while its gaps are usually too narrow, and its spin splittings have had only one test against measurement (Sakano et al., arXiv:1205.3005)."}, "notes": ["The bands, and so the gap, were made self-consistent with spin–orbit coupling, with no atom moved.", "The remaining notes are on the crystal's structure and ground state.", "The gap in r²SCAN+rVV10 is typically 20 to 30% too narrow, by our tests."], "structure": {"cell": {"a": 4.671, "b": 13.651, "c": 7.976}, "sites": [["Na", "2a", 0, 0, 0], ["Na", "4d", 0, 0.1179, 0.3615], ["Ba", "4e", 0.5, 0.2055, 0.0332], ["Sr", "2b", 0.5, 0, 0.6463], ["As", "4d", 0, 0.1613, 0.7368], ["P", "2b", 0.5, 0, 0.2482]], "relaxed_in": "r²SCAN+rVV10", "starting_structure": "a calculated one from the Open Quantum Materials Database"}, "values": {"r²SCAN_gap_without_the_coupling_eV": 1.4, "r²SCAN_gap_with_the_coupling_eV": 1.38, "valence_top_at": "Γ", "conduction_bottom_at": "Γ", "valence_spin_splitting_meV": 0, "valence_spin_splitting_coefficient_α_eV_Å": 0.09, "conduction_spin_splitting_meV": 0, "conduction_spin_splitting_coefficient_α_eV_Å": "under 0.05"}, "ground_state": {"method": "r²SCAN+rVV10", "program": "dft", "energy_above_hull_meV_per_atom": 9, "magnetic_order": "none"}, "notes_on_the_results": {"notes": ["Without the coupling, neither edge is a threefold level that lies clear of the other bands, so no split-off energy is given.", "Spins at the valence edge: the band's two branches lie within 1 meV of each other. Near Γ they part by 2αk, with a linear coefficient α of 0.09 eV Å along [1 0 0] and next to nothing across it. The spins keep mostly to one axis, along [0 1 0]. Their component along it makes up 96% of their squared length, with each direction of k weighted by its splitting squared. Rashba's pattern makes up 69% of the spins' squared length, with the same weights.", "Spins at the conduction edge: the band's two branches lie within 1 meV of each other. Near Γ they have no splitting that is linear in k, or one with a coefficient under 0.05 eV Å."]}, "run_times": {"this_property": ["r²SCAN single point, 2 runs (9 atoms): 12 s (45 k-points) and 32 s (144 k-points) on 4 vCPUs.", "r²SCAN single point with band energies, 2 runs (9 atoms, 45 k-points): 13 s (bands at 4 k-points) and 42 s (bands at 63 k-points) on 4 vCPUs (Intel Xeon).", "r²SCAN+SOC single point with band energies (9 atoms, 45 k-points, with a search for the band edges over many further k-points): 17 s on 16 vCPUs (AMD EPYC).", "Together these used 11 vCPU-minutes."]}}